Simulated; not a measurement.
{"material": "amorphous B₅₈Si₂₄Y₁₈ oxynitride with 43% N", "nominal_atomic_percent": {"B": 24.86, "N": 24.57, "O": 32.57, "Si": 10.29, "Y": 7.71}, "how_its_cells_were_made": "The learned potential PET-MAD-S 1.6 cooled 6 melts of about 99 atoms (starting temperature 3700 to 4200 K) at 100 to 120 K/ps, with its pressure corrected to DFT's, to 45% of their starting temperature, and then to 300 K in a few ps. VASP, in r²SCAN+rVV10 without spin, then relaxed each glass's atoms and volume at 0 K. Springs kept the hot anions from pairing. So fast a quench leaves more disorder than a real glass has, and the composition may really crystallise or unmix.", "caution": "Some of these results are doubtful; see the notes after them.", "cell": "Number 2 of 6. One cell's values scatter about the glass's.", "atoms_in_the_cell": {"B": 25, "N": 24, "O": 32, "Si": 10, "Y": 7}, "structure": {"method": "A learned potential's quench, last relaxed in r²SCAN+rVV10 by our DFT code.", "cubic_cell_side_angstrom": 10.603, "positions_angstrom": {"B": [[7.47, 2.3, 6.78], [5.21, 6.77, 10.05], [7.24, 7.45, 9.06], [3.41, 7.11, 7.33], [5.52, 3.42, 7.39], [9.85, 9.61, 6.78], [3.4, 2.51, 1.62], [5.7, 9.76, 6.95], [8.83, 4.54, 0.63], [3.07, 4.48, 1.9], [8.75, 9.52, 9.07], [10.59, 9.1, 4.45], [3.14, 0.19, 9.5], [4.58, 4.33, 10.51], [5.88, 1.06, 1.96], [2.04, 3.71, 3.92], [10.4, 0.37, 10.39], [10.54, 5.29, 4.64], [3.78, 8.69, 10.54], [1.78, 9.68, 2.74], [0.09, 5.21, 7.38], [0.57, 5.5, 9.14], [3.65, 0.19, 1.36], [0.91, 1.59, 1.31], [6.99, 4.0, 10.04]], "N": [[1.26, 5.87, 10.26], [9.72, 6.3, 4.12], [10.35, 6.31, 8.25], [8.8, 2.41, 7.22], [2.95, 5.91, 1.98], [3.76, 10.12, 0.02], [0.68, 4.27, 3.79], [4.52, 6.72, 6.79], [8.32, 4.2, 10.08], [10.43, 0.27, 7.13], [10.46, 4.97, 6.05], [9.31, 4.85, 1.85], [1.88, 1.91, 7.16], [3.53, 3.74, 0.68], [4.5, 1.41, 1.59], [5.74, 3.58, 10.12], [4.27, 5.74, 10.19], [9.14, 2.65, 3.84], [2.87, 3.4, 2.8], [2.95, 10.19, 2.43], [0.68, 9.31, 3.37], [7.17, 7.1, 7.74], [9.84, 8.93, 5.54], [10.47, 1.53, 9.58]], "O": [[7.04, 2.2, 5.49], [3.27, 7.82, 4.05], [6.85, 4.07, 3.69], [6.89, 6.14, 5.42], [3.64, 1.42, 9.21], [2.17, 9.87, 6.18], [8.19, 0.23, 8.79], [5.76, 9.47, 5.72], [9.3, 8.87, 7.84], [4.91, 5.78, 3.71], [6.6, 6.65, 10.1], [2.23, 1.71, 0.96], [7.81, 8.58, 9.66], [6.19, 4.59, 7.31], [2.06, 10.24, 8.79], [0.32, 0.37, 1.06], [6.64, 1.61, 2.95], [7.32, 6.5, 2.86], [5.53, 10.1, 8.15], [3.96, 1.32, 5.34], [6.47, 0.07, 1.14], [4.18, 3.33, 7.17], [4.89, 8.12, 9.98], [9.04, 7.66, 1.59], [9.9, 9.7, 10.0], [0.75, 4.31, 8.32], [2.34, 7.51, 7.89], [2.35, 3.46, 5.23], [2.66, 7.94, 0.18], [4.99, 7.82, 2.02], [6.33, 2.29, 7.68], [0.21, 2.69, 1.65]], "Si": [[3.99, 6.93, 2.97], [9.0, 6.44, 2.62], [6.47, 5.59, 3.93], [9.44, 1.25, 8.25], [3.22, 2.41, 6.2], [1.56, 0.26, 7.24], [10.07, 3.57, 2.79], [2.73, 6.26, 0.33], [6.05, 6.17, 6.88], [7.46, 2.59, 3.96]], "Y": [[6.97, 8.37, 1.28], [1.88, 2.76, 9.39], [10.57, 2.69, 5.75], [0.79, 8.06, 9.29], [5.78, 1.04, 9.73], [8.99, 6.94, 6.33], [3.74, 9.81, 4.74]]}}, "density": {"method": "The volume that VASP's r²SCAN+rVV10 gave after the learned potential's quench.", "known_error": "It was 4% from the measured density (root mean square) in 45 oxide glasses and dense films.", "g_per_cm3": 2.82}, "thermal_conductivity": {"method": "Calculated by the harmonic theory of Allen and Feldman, in r²SCAN+rVV10 without spin, by our plane-wave PAW DFT code. That relaxed the cell's atoms again at its volume, to 0.003 eV/Å, and found its force constants by perturbation theory, at 500 eV and Γ. They were interpolated to 4×4×4 wavevectors, with the long-ranged forces of the Born charges. A mode's diffusivity sums its couplings to the others by the heat flux, and we gave that sum's delta function a Gaussian's standard deviation of 1.7 meV, which is four spacings of the lower half of the modes. The modes have Bose–Einstein statistics, and the structure is frozen at every temperature. Anharmonicity, the long free paths of sound waves, any electrons' heat and a film's interfaces are left out.", "known_error": "It usually reads low, and it failed its check on films. For about 55 bulk oxide glasses at room temperature, it gave a median 0.8 of the measured value, and 0.65 to 1.1 for eight in ten. About a quarter of those were measured as diffusivities, which we multiplied by our own heat capacities. For 19 oxide and nitride films the median was 0.8 too, but that range was 0.5 to 1.6, and it predicted the changes between one laboratory's films no better than assuming none. In–Zn and In–Ga–Zn oxides read 0.45 to 0.75, and no oxide of Hf or Zr could be checked. Other temperatures are nearly unchecked, and the cold values can be much lower still, as Si₃N₄'s was at 100 K.", "at_300_k_w_per_m_k": 0.687, "along_x_y_and_z_at_300_k_w_per_m_k": [0.677, 0.694, 0.69], "by_temperature_w_per_m_k": {"100 K": 0.32, "150 K": 0.451, "200 K": 0.55, "250 K": 0.627, "300 K": 0.687, "400 K": 0.775, "500 K": 0.833, "600 K": 0.873}}, "dielectric_response": {"method": "Perturbation theory in r²SCAN+rVV10 by our DFT code, on a shifted 2×2×2 mesh, with the ions' part from the harmonic modes at Γ. One soft mode can dominate that part in a cell.", "known_error": "These weren't themselves checked against measurements. In 356 oxide cells both constants were a median 2% above those of a method in VASP, whose static constant erred by about 25% against measured oxides. That one was 1.6 to 1.8 times too high for five of nine films with much La or Zr, and only 0.4 to 0.6 of the four highest measured constants, those of Nb₂O₅, SrTa₂O₆, LaLuO₃ and a bismuth borate.", "electronic_dielectric_constant": 3.14, "static_dielectric_constant": 7.27, "mean_born_charges_e": {"B": 2.14, "N": -2.18, "O": -1.84, "Si": 3.25, "Y": 3.62}}, "notes_on_the_results": {"caution": ["In this cell, as last relaxed in r²SCAN+rVV10 by our DFT code, boron has only two neighbours within 2 Å at 6 of 25 sites. The learned potential's fast quench often leaves such atoms, which a real glass needn't have. In r²SCAN+rVV10, cells with them typically have a harmonic mode at 1,800 to 2,100 cm⁻¹, which cells without them lack."]}, "run_times": ["r²SCAN+rVV10 relaxation, perturbation theory with a field and Allen–Feldman sums in our DFT code (98 atoms): 360 s on 16 vCPUs (AMD EPYC)."]}